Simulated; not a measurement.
{"formula": "Sr2Rh3Ir", "space_group": "R-3m", "property": "band gap", "method": {"name": "HSE06, without phonons or spin–orbit coupling", "program": "our DFT code", "known_error": "In our tests HSE06 closed several narrow gaps, of up to 0.3 eV, and an optical one of 0.75 eV. A zero can also be false where the real crystal has a lower symmetry."}, "notes": ["The remaining notes are on the crystal's structure and ground state.", "The magnetic orders were compared without spin–orbit coupling, which is strong on Ir, and can change which is lowest."], "caution": "The crystal's structure or ground state is in some doubt; see the notes after the results.", "structure": {"cell": {"a": 5.49, "c": 13.092}, "sites": [["Sr", "6c", 0, 0, 0.3744], ["Rh", "9d", 0.5, 0, 0.5], ["Ir", "3a", 0, 0, 0]], "relaxed_in": "r²SCAN", "starting_structure": "a calculated one from the Alexandria database"}, "values": {"band_gap_eV": 0.0}, "ground_state": {"method": "r²SCAN", "program": "our DFT code", "energy_above_hull_meV_per_atom": 7, "band_gap_eV": 0.0, "band_gap_with_spin_orbit_eV": 0.0, "magnetic_order": "ferromagnetic", "kind_of_order_is_decided_in_this_method": false}, "repeats": [{"of": "relaxation and ground state", "report": ["VASP relaxed Sr₂Rh₃Ir again in r²SCAN, from our DFT code's structure but with its own starting spins, with VASP's own PAW files and energies of the elements. Our DFT code's values are in brackets.", "It has space group R-3m, with a = 5.489 Å (5.490 Å), c = 13.095 Å (13.092 Å), and no atom shifted by more than 0.002 Å within the cell.", "Formation energy: −0.297 eV per atom (−0.296).", "Volume: 18.98 Å³ per atom (18.99).", "Gap in HSE06: 0.00 eV (0.00).", "Gap in r²SCAN: 0.00 eV (0.00).", "Net moment: 0.86 μB per formula unit (0.86).", "Largest site moment: 0.34 μB (0.34).", "Magnetism: undecided, since the lowest states are too close to rank with confidence. One has no moments, and the results here are for another, which is ferromagnetic, with a net moment of 0.86 μB per formula unit (μ₀M = 0.088 T). The moments within atomic spheres, whose radii are about 0.4 of each atom's shortest bond and so grow with it, are Rh 0.20, Ir 0.34 μB. DFT often gives a metal weak moments that the real one lacks, so these may not be real.", "This is the lowest state found from eight collinear starts. On the structure relaxed from parallel spins, rougher runs with fewer k-points give the states these energies in meV per Rh or Ir atom: parallel, 0; no moments, +4.4. With each relaxed and with the full k-points, the best other state lies 3.2 meV per Rh or Ir atom higher."], "run_times": {"this_calculation": ["The learned potential PET-OMat, finite-difference Hessian to precondition DFT's relaxation, 3 runs (6 atoms): 10 to 13 s each on 4 vCPUs, summing to 35 s.", "Our DFT code, HSE06 single point with band energies (6 atoms, 3×3×3 k-mesh, bands at 3 k-points, spin-polarised): 60 s on 16 vCPUs (AMD EPYC)."]}}], "notes_on_the_results": {"notes": ["Neither spin has a gap at the Fermi level in HSE06.", "The remaining notes are on the crystal's structure and ground state.", "The magnetic order is undecided, since the lowest states are too close to rank with confidence. DFT often gives a metal weak moments that the real one lacks, so this one's may not be real.", "Spin–orbit coupling takes the ground state's largest spin moment from 0.35 to 0.24 μB."]}, "run_times": {"this_property": ["Our DFT code, HSE06 single point with band energies (6 atoms, 5×5×5 k-mesh, bands at 9 k-points, spin-polarised): 2.8 min on 16 vCPUs (AMD EPYC).", "Our DFT code, HSE06 single point (6 atoms, 5×5×5 k-mesh, spin-polarised): 42 s on 16 vCPUs (AMD EPYC).", "Together these used 56 vCPU-minutes."]}}